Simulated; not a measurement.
{"conductor": "Al (fcc)", "boundary": "Σ53 (6-41)[11-2] symmetric tilt boundary", "disorientation_deg": 27.5, "series": ["The resistance of grain boundaries in Al (fcc): symmetric tilt about [11-2]", "The resistance of the Σ53 (6-41)[11-2] symmetric tilt boundary in cubic conductors"], "method": "Landauer transmission at zero bias between two semi-infinite perfect crystals, from plane-wave PAW DFT in our DFT code, in r²SCAN, PBEsol and LAK (the meta-GGA of Lebeda, Aschebrock and Kümmel), all on one structure. The junction's potential comes from a slab of 183 atoms, with about 15 Å or more of each crystal, k-points that span 38 Å or more, a Gaussian smearing of 0.1 eV and no search for lower electronic states. Each crystal's potential comes from a bulk run of its own. The plane waves fade out smoothly around 300 eV in r²SCAN, 300 eV in PBEsol and 570 eV in LAK. The conductance per area, G, is averaged over the electrons' energies at 300 K, with the atoms at rest, and is summed over 770 inequivalent k-points in r²SCAN, which the program refined. With G₁ and G₂ the perfect crystals' ballistic conductances, the specific resistance is 1/G − (1/G₁ + 1/G₂)/2, a formula that takes the arriving electrons' directions to be randomised. 1 fΩ m² is 10⁻¹⁵ Ω m². In r²SCAN, PBEsol and LAK we left out the program's second self-consistent run, at 300 K and on refined k-points.", "structure_found_by": "The clean boundary is flat, ordered and at 0 K. 1,071 trials on interatomic potentials, ranked by the learned potential PET-MAD, proposed its forms. r²SCAN relaxed the best in a periodic bicrystal, whose boundaries are about 14 Å apart, and this is the lowest that ended soundly, or the simplest that ties with it. It was then set between two perfect crystals at r²SCAN's lattice, which were held at the offset of that bicrystal's grains, and r²SCAN relaxed the 20 Å between them again, in a slab with about 7 Å or more of each.", "tests": "On 15 ordered grain boundaries in 11 conductors, 25 Å of each crystal in the slab changed the resistance by at most 0.5%. Relaxing a region about 10 Å thicker around each of those boundaries changed its resistance by at most 2%. As a second code, SIESTA with TBtrans repeated 200 of our smaller ordered boundaries in PBEsol, on the same structures and by the same formula. Of those, 95 had a guest, and 183 were drawn at random. It gave no result on 2 more. Our DFT code's whole resistance differed from SIESTA's by a median 1.3%, and by at most 20%.", "lab_check": "This method missed its lab check. As a share of what measured polycrystals show for each boundary crossed, which is itself uncertain by up to twofold, the median resistance of clean coincidence boundaries was about 90% in Al, 20% in Cu and 20% in Ni. Against less certain measurements it was about 50% in Au and 80% in Mo. Aluminium's coherent twin resisted 9 times as much as in its one measurement, in each of two programs. Earlier studies by this method missed too, as real boundaries in bulk metals resisted more than the calculated ones.", "results": {"r²SCAN": {"specific_resistance_fOhm_m2": 0.386, "conductance_per_fOhm_m2": 0.905, "perfect_crystal's_ballistic_conductance_per_fOhm_m2": 1.39, "percent_of_channels_reflected": 34.9, "program's_estimate_of_the_k_sum's_error_in_the_conductance_percent": 0.8}, "PBEsol": {"specific_resistance_fOhm_m2": 0.331, "conductance_per_fOhm_m2": 0.9905, "perfect_crystal's_ballistic_conductance_per_fOhm_m2": 1.47, "percent_of_channels_reflected": 32.8, "program's_estimate_of_the_k_sum's_error_in_the_conductance_percent": 0.7}, "LAK": {"specific_resistance_fOhm_m2": 0.399, "conductance_per_fOhm_m2": 0.8826, "perfect_crystal's_ballistic_conductance_per_fOhm_m2": 1.36, "percent_of_channels_reflected": 35.2, "program's_estimate_of_the_k_sum's_error_in_the_conductance_percent": 0.7}}, "range_across_methods_as_percent_of_their_mean": 18.3, "resistivity_that_one_such_boundary_across_a_line_every_10_nm_would_add_uOhm_cm": {"r²SCAN": 3.86, "PBEsol": 3.31, "LAK": 3.99}, "copper_calculated_likewise": {"boundary": "Σ53 (6-41)[11-2] symmetric tilt boundary", "specific_resistance_fOhm_m2": {"r²SCAN": 0.0961, "PBEsol": 0.0959, "LAK": 0.0994}, "this_boundary's_over_that": {"r²SCAN": 4.0, "PBEsol": 3.5, "LAK": 4.0}}, "the_boundary": {"about": "In r²SCAN, for the clean boundary in the periodic bicrystal. A bond joins atoms within 3.41 Å. An atom is disturbed if its neighbours lie, as a root mean square, over a tenth of the shortest bond from their places in either grain.", "lattice_constants_A": [3.995, 3.995, 3.995], "energy_J_m2": 0.615, "excess_volume_A3_per_A2": 0.38, "repeat's_area_A2": 58.1, "the_boundary's_plane_is": "a mirror", "disturbed_atoms_per_nm2": 29.3, "net_bonds_missing_per_nm2": 12.1, "shortest_distances_A": {"bicrystal": {"Al–Al": 2.58}, "bulk": {"Al–Al": 2.82}}}, "its_electrons": {"method": "r²SCAN", "percent_reflected_at_0.15_eV_below_the_Fermi_level_at_it_and_0.15_eV_above": [33, 35, 34]}, "structure": {"repeat_in_the_plane_A": [[4.8924, 0.0, 0.0], [-1.6308, 11.8725, 0.0]], "lower_crystal": {"fills_the_heights_below_A": 3.896, "vectors_A": [[4.8924, 0.0, 0.0], [-1.6308, 11.8725, 0.0], [-0.8154, -4.8162, 0.2744]], "atoms_A": [["Al", -0.815, 5.936, 7.051]]}, "atoms_between_A": [["Al", -0.007, 11.42, 4.041], ["Al", -0.821, 6.599, 4.314], ["Al", 3.248, 1.785, 4.591], ["Al", 0.805, 8.843, 4.847], ["Al", -0.006, 4.01, 5.144], ["Al", 2.432, 11.077, 5.418], ["Al", 1.62, 6.247, 5.678], ["Al", 0.797, 1.435, 5.964], ["Al", 3.246, 8.502, 6.208], ["Al", 2.433, 3.666, 6.523], ["Al", -0.025, 10.741, 6.8], ["Al", -0.824, 5.905, 7.051], ["Al", 3.241, 1.102, 7.338], ["Al", 0.797, 8.168, 7.553], ["Al", -0.017, 3.319, 7.91], ["Al", 2.415, 10.405, 8.178], ["Al", 1.624, 5.559, 8.419], ["Al", 0.795, 0.769, 8.711], ["Al", 3.249, 7.836, 8.894], ["Al", 2.426, 2.973, 9.311], ["Al", -0.038, 10.066, 9.568], ["Al", 4.08, 5.204, 9.802], ["Al", 3.241, 0.448, 10.094], ["Al", 0.81, 7.509, 10.23], ["Al", -0.042, 2.638, 10.749], ["Al", 2.391, 9.718, 10.967], ["Al", 1.638, 4.847, 11.186], ["Al", 0.806, 0.12, 11.445], ["Al", 3.271, 7.171, 11.533], ["Al", 2.334, 2.337, 12.289], ["Al", -0.101, 9.398, 12.429], ["Al", 4.083, 4.526, 12.628], ["Al", 1.64, 11.681, 12.771], ["Al", 0.848, 6.857, 12.813], ["Al", -0.239, 2.14, 14.102], ["Al", 2.264, 9.236, 14.102], ["Al", 1.617, 4.377, 14.102], ["Al", -0.8, 11.482, 14.102], ["Al", 3.302, 6.706, 14.102], ["Al", 0.848, 6.857, 15.391], ["Al", 1.64, 11.681, 15.433], ["Al", 4.083, 4.526, 15.576], ["Al", -0.101, 9.398, 15.775], ["Al", 2.334, 2.337, 15.915], ["Al", 3.271, 7.171, 16.671], ["Al", 0.806, 0.12, 16.759], ["Al", 1.638, 4.847, 17.019], ["Al", 2.391, 9.718, 17.238], ["Al", -0.042, 2.638, 17.455], ["Al", 0.81, 7.509, 17.975], ["Al", 3.241, 0.448, 18.11], ["Al", 4.08, 5.204, 18.402], ["Al", -0.038, 10.066, 18.636], ["Al", 2.426, 2.973, 18.894], ["Al", 3.249, 7.836, 19.31], ["Al", 0.795, 0.769, 19.493], ["Al", 1.624, 5.559, 19.785], ["Al", 2.415, 10.405, 20.027], ["Al", -0.017, 3.319, 20.295], ["Al", 0.797, 8.168, 20.651], ["Al", 3.241, 1.102, 20.867], ["Al", -0.824, 5.905, 21.154], ["Al", -0.025, 10.741, 21.404], ["Al", 2.433, 3.666, 21.681], ["Al", 3.246, 8.502, 21.996], ["Al", 0.797, 1.435, 22.241], ["Al", 1.62, 6.247, 22.526], ["Al", 2.432, 11.077, 22.786], ["Al", -0.006, 4.01, 23.06], ["Al", 0.805, 8.843, 23.357], ["Al", 3.248, 1.785, 23.614], ["Al", -0.821, 6.599, 23.89], ["Al", -0.007, 11.42, 24.163]], "upper_crystal": {"fills_the_heights_above_A": 24.308, "vectors_A": [[-4.8924, 0.0, 0.0], [1.6308, -11.8725, 0.0], [0.8154, 4.8162, 0.2744]], "atoms_A": [["Al", -0.815, 5.936, 21.153]]}}, "run_times": ["r²SCAN relaxation between two leads, in our DFT code (125 atoms): 33 s on 32 vCPUs (Intel Xeon).", "r²SCAN transmission in our DFT code (183 atoms): 1,450 s on 32 vCPUs (AMD EPYC 9755).", "PBEsol transmission in our DFT code (183 atoms): 1,463 s on 32 vCPUs (AMD EPYC 9755).", "LAK transmission in our DFT code (183 atoms): 1,603 s on 32 vCPUs (AMD EPYC)."]}